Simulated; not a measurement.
{"formula": "Sr6Sn2N", "space_group": "Fm-3m", "property": "Bader charges", "method": {"name": "r²SCAN, with Bader's analysis of the density", "program": "our DFT code", "known_error": "In our tests on over 100 crystals, our DFT code's and VASP's mean charges of an element differed by 0.01 e in the median, and by about 0.3 e at most, in perchlorates, where our DFT code's match a calculation with all the electrons."}, "notes": ["A Bader charge is not an oxidation state: in a salt it's usually smaller, and in an alloy it also counts how the atoms share the space.", "Our own script averages the atoms' charges, and gives any maximum of the density on a bond between two like atoms of a non-metal or metalloid to those atoms.", "The values leave out spin–orbit coupling.", "The remaining notes are on the crystal's structure and ground state.", "r²SCAN can choose the wrong magnetic order, or give one to a crystal that really has none."], "caution": "The crystal's structure or ground state is in some doubt; see the notes after the results.", "structure": {"cell": {"a": 10.568}, "sites": [["Sr", "24e", 0.2391, 0, 0], ["Sn", "8c", 0.25, 0.25, 0.25], ["N", "4a", 0, 0, 0]], "relaxed_in": "r²SCAN", "starting_structure": "a calculated one from the Alexandria database"}, "values": {"mean_charges_e": {"Sr": 1.24, "Sn": -2.51, "N": -1.99}, "mean_basin_volumes_Å3": {"Sr": 23.1, "Sn": 64.2, "N": 19.2}, "electrons_outside_the_atoms_per_formula_unit": 0.46}, "ground_state": {"method": "r²SCAN", "program": "our DFT code", "energy_above_hull_meV_per_atom": 0, "magnetic_order": "ferromagnetic", "kind_of_order_is_decided_in_this_method": false}, "notes_on_the_results": {"notes": ["The density has maxima away from the nuclei, whose 0.46 electrons per formula unit belong to no atom.", "The basins leave out 3% of the cell, where the density is under 0.001 electrons per bohr³ or belongs to no atom.", "The remaining notes are on the crystal's structure and ground state.", "In r²SCAN, a gap as narrow as this crystal's is often half the real one, or less."]}, "run_times": {"this_property": ["Our DFT code, r²SCAN single point with Bader charges (9 atoms, 7×7×7 k-mesh, spin-polarised): 26 s on 4 vCPUs (AMD EPYC)."]}}